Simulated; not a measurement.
{"formula": "WMo2", "space_group": "Cmcm", "property": "optical response and colour of a metal", "method": {"name": "r²SCAN", "program": "dft", "known_error": "In our tests on 21 metals, its reflectance near 633 nm missed the measured one by 4 percentage points in the median, but by 19 to 28 in copper, TiN and AuAl₂, and in an earlier test by 38 in VN."}, "notes": ["The spectrum is that of independent particles, without local fields or spin–orbit coupling. The free electrons' damping isn't calculated, but taken as 0.1 eV. The transitions between bands are smeared by 0.1 eV, and their lifetimes, which would smooth peaks and dips, are left out.", "A reflectance is a flat surface's at normal incidence, and the colour is that of its mirror reflection in daylight. They and ε are means over polarisations. The film is free-standing and has that mean ε, and the sunlight is AM1.5G. The sphere is far smaller than the wavelength, and a value for a range is a mean over photon energy.", "The lowest plasmon is taken as the first energy at which ε₁ rises through zero with an ε₂ under 2, or under 5 if that zero is sharp. The strongest peak of energy loss can lie far higher. Over 8 eV ε₁ often grazes zero, so the plasmon can be many eV wide, and another zero could have counted. Its energy hasn't been tested against measurement."], "structure": {"cell": {"a": 3.157, "b": 13.389, "c": 4.465}, "sites": [["W", "4c", 0, 0.0834, 0.25], ["Mo", "4c", 0, 0.4167, 0.25], ["Mo", "4c", 0, 0.7498, 0.25]], "relaxed_in": "r²SCAN", "starting_structure": "a calculated one from the Alexandria database"}, "values": {"unscreened_plasma_energy_of_free_electrons_eV": 7.65, "least_unscreened_plasma_energy_over_polarisations_eV": 7.58, "polarisation_of_plasmon_and_onset": "none, as they are those of the mean ε", "lowest_plasmon_eV": 15.29, "interband_onset_eV": null, "reflectance_percent": {"450 nm": 59, "550 nm": 57, "633 nm": 58, "650 nm": 58}, "permittivity_at_633_nm": {"ε1": 4.1, "ε2": 30}, "interband_ε2": {"0.5 eV": 31, "0.75 eV": 25, "1 eV": 23, "1.25 eV": 19, "1.5 eV": 21, "2 eV": 29, "3 eV": 24, "5 eV": 27}, "colour_CIELAB": {"L*": 80, "a*": 2, "b*": -1, "C*": 2}, "sunlight_absorbed_by_an_opaque_piece_percent": 35, "daylight_through_a_10_nm_film_percent": 15, "width_of_hyperbolic_range_eV": 0.0, "absorption_of_a_small_sphere_in_water_um2_per_um3": {"400 to 700 nm": 9.2, "700 to 1350 nm": 4.9}, "mean_interband_ε2_from_800_to_2500_nm": 23}, "ground_state": {"method": "r²SCAN", "program": "dft", "energy_above_hull_meV_per_atom": 7, "magnetic_order": "none"}, "notes_on_the_results": {"notes": ["The free electrons' plasma energy is 7.65 eV (7.8 along a, 7.6 along b and 7.6 along c). The mean ε₁ first rises through zero at 1.51 eV, but with an ε₂ of 23 that is too damped to count as a plasmon. The lowest zero that is sharp, or has little loss, is the plasmon at 15.29 eV.", "Up to 8 eV, the mean ε₂ of the transitions between bands has local peaks of 29 at 2.0 eV and 28 at 4.8 eV. It is already over 1 at 0.3 eV, the lowest energy that is looked at, so no onset is given. A clear window, in which it stays under 1 just above the plasmon, is looked for only where the plasmon lies under 5 eV.", "The absorption of a small sphere of it in water has no strong, clear peak between 0.5 and 5 eV, but rises to 19 μm² per μm³ by 5 eV. The sphere's plasmon needs ε₁ near −3.5 and a small ε₂.", "From 3.36 eV to 3.52 eV, ε₁ is negative for one polarisation and positive for another. But to count as hyperbolic it has to be larger in size than ε₂ in both, and no such range is 0.05 eV wide. Within that stretch it comes nearest at 3.44 eV, where ε is 0.01 + 21i along a, 0.42 + 20i along b and −0.41 + 21i along c."]}, "run_times": {"this_property": ["r²SCAN single point with independent-particle optics (6 atoms, 756 k-points, 378-point k-mesh for the optics, 106 bands, k·p interpolation between the k-points): 2.0 min on 4 vCPUs (Intel Xeon)."]}}